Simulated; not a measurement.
{"fragment": "Co(CH3C(O)CHC(CH2)O)", "formula": "CoC5H6O2", "face": "CoSi₂(111)", "about": "Part of a network of reactions for the thermal atomic layer deposition of CoSi2 on itself. The slab was cut from the crystal at rev-vdW-DF2's lattice (a = 5.349 Å), and is 10.7 Å thick, with its lowest 50% of atoms held and Si outermost. In rev-vdW-DF2 it had the lowest surface energy of 18 endings of 9 low-index faces that aren't polar, each in its smallest cell, at chemical potentials midway between those of the film's equilibria with its two neighbouring solids. In rev-vdW-DF2's tests of this slab with Cl, CO and an adatom, a finer k-mesh than the energies' moved an energy of adsorption by up to 0.02 eV (1.6%), a wider cell (where the site was the same) by 0.01 eV (1.2%), and more held layers by 0.09 eV (7.5%), where the percentages are of those energies' mean size.", "method": "Plane-wave PAW DFT. rev-vdW-DF2 made the structures and vibrations, from starts that learned potentials proposed, and r²SCAN+rVV10, optB88-vdW and RPBE are single points on those structures. optB88-vdW is close kin to rev-vdW-DF2, so their agreement shows little, and RPBE has no dispersion, so it binds large fragments too weakly. A star marks what is adsorbed. Each fragment is alone in its cell on a clean face, where a film that grows is crowded and rough. Energies are electronic, with no zero-point energy unless they say so. The slab is Co36Si72, with its lowest 54 atoms held, in a cell of 1.12 nm² by 30 Å, with a dipole correction. Its k-mesh is 2×2 shifted for structures and 3×3 shifted for energies, which are extrapolated from a Gaussian smearing of 0.2 eV. Each energy had a search for lower electronic states. rev-vdW-DF2's also tested for a magnet, and the other methods have spin only where it found one. Free molecules and solids were relaxed in rev-vdW-DF2 too, in cells and meshes of their own, and each method has one cutoff for them and the slab. Atoms count as bonded within 1.22 times the sum of their covalent radii plus 0.1 Å, and hollows of different stacking aren't told apart. Wavenumbers are with the slab held still, so by the reduced mass the stretch of a bond to one of its atoms is too low, by up to about half where that atom is much the lighter.", "search": "The learned potential PET-MAD relaxed 112 starts, which were made by docking it at random sites. It then tried 96 changes to the lowest. Another learned potential relaxed 144 more starts. DFT relaxed 3 of the proposed structures.", "known_errors": ["Against 9 binding energies of H, O and small molecules on Ru, Rh and Ir, derived from measurements, the mean absolute error was 0.33 eV (29% of the mean size) in rev-vdW-DF2, 0.49 (43%) in r²SCAN+rVV10, 0.33 (29%) in optB88-vdW and 0.29 (25%) in RPBE. In rev-vdW-DF2, all of them were too strong. RPBE's error is mostly that of NH₃ and two alkanes, which it binds too weakly or not at all. In rev-vdW-DF2, 7 differences between them of over 0.2 eV (0.61 on average) were 25% off, and 100% had the right sign. So rev-vdW-DF2 missed our pass mark (0.2 eV and 25%, with differences under 50% off and 85% right in sign). Trends between faces are barely tested. No measured case had a halogen, a precursor or a large ligand, or was on Mo or a compound.", "In all 26 whole reactions that were checked against tabulated enthalpies (of metal halides, carbonyls and RuO₄), all four methods put the way from the gaseous precursor to the film too far uphill, by a mean 1.6 to 1.9 eV a molecule (47% to 57% of the mean size). Their spread doesn't show this error, and how it's shared among the steps is unknown.", "A random 75 early fragments were searched again, about three times as hard and from another seed. In rev-vdW-DF2 that found a state over 0.1 eV lower (3% of a mean formation energy) in 6 of them, by at most 0.8 eV. The larger ones among them had had about 50 to 65 starts on PET-MAD, where later ones have 112."], "first_starts_that_became_something_else_on_PET-MAD": {"CoH(CH3C(O)CC(CH2)O)*": 2, "Co(cyclo[C(CH2)CHC(CH3)(O)O])*": 1, "Co* + CH3C(O)CHC(CH2)O*": 1}, "formation_energy_eV": {"reaction": "Co(solid) + 5 CH4(g) + 2 H2O(g) → Co(CH3C(O)CHC(CH2)O)* + 9 H2(g)", "rev-vdW-DF2": 4.36, "r²SCAN+rVV10": 4.8, "optB88-vdW": 4.21, "RPBE": 6.24, "range": "2.03 eV, 41% of their mean size (0.59 eV without RPBE)", "signs": "agree"}, "in_rev-vdW-DF2": {"bonded": "Co to 3 Co and 4 Si; C to 1 Si; O to 1 Co and 1 Si", "bonds_to_the_slab_Å": {"Co1–Si(s)": [2.27, 2.3, 2.3, 2.33], "Co1–Co(s)": [2.54, 2.6, 2.62], "C2–Si(s)": [1.98], "O6–Si(s)": [1.77], "O6–Co(s)": [2.21]}, "own_bonds_Å": {"C2–C5": 1.47, "C5–O6": 1.36, "C5–C7": 1.38, "C7–C9": 1.44, "C9–C10": 1.51, "Co1–O14": 1.91, "C9–O14": 1.27}, "bader_charge_e": -1.36, "bader_charges_e": {"Co1": 0.04, "C2": -0.53, "C5": 0.54, "O6": -1.3, "C7": -0.03, "C9": 0.82, "C10": 0.01, "O14": -1.13}, "work_function_eV": {"clean": 5.15, "with_it": 4.15}, "d_band_centre_of_the_bonded_atoms_when_clean_eV": -1.26, "moment_of_the_cell_μB": 0.52, "largest_move_of_a_slab_atom_Å": 0.18, "poses_and_their_eV_above_it_on_the_structures_mesh": [["Co to 3 Co and 4 Si; C to 1 Si; O to 1 Co and 1 Si", 0.0], ["Co to 3 Co and 4 Si; C to 1 Si; O to 1 Si", 0.26]], "structure_Å": "Co1 0.00 0.00 0.75; C2 3.64 3.82 1.96; H3 3.41 4.68 2.60; H4 4.65 3.44 2.19; C5 2.65 2.74 2.07; O6 2.93 1.66 1.30; C7 1.54 2.77 2.89; H8 1.46 3.66 3.52; C9 0.56 1.76 3.15; C10 -0.39 1.99 4.30; H11 -0.63 1.03 4.78; H12 -1.34 2.39 3.88; H13 -0.01 2.70 5.03; O14 0.37 0.68 2.50; Si(s) 0.01 -0.04 -1.55; Co(s) -1.83 -1.09 -0.64; Co(s) 1.90 -1.12 -0.66; Co(s) 0.05 2.15 -0.71; Si(s) 0.02 -2.26 0.18; Si(s) -1.91 1.11 0.11; Si(s) 1.89 1.03 0.02; Si(s) 3.81 4.39 0.07; Co(s) 3.86 2.14 -0.66"}, "run_times": ["a search for a fragment's poses with the learned potential PET-MAD (122 atoms): 1,501 s on 16 vCPUs (AMD EPYC).", "relaxations with a learned potential, and not DFT (122 atoms): 33 s on one shared H100.", "rev-vdW-DF2 relaxation of a slab, 4 runs (108 to 122 atoms): 32 to 572 s each on 16 vCPUs (AMD EPYC).", "rev-vdW-DF2 single point on a slab, with a search for lower electronic states, 2 runs (108 atoms): 27 to 418 s each on 16 vCPUs (AMD EPYC).", "r²SCAN+rVV10 single point on a slab, with a search for lower electronic states (108 atoms): 159 s on 16 vCPUs (AMD EPYC).", "optB88-vdW single point on a slab, with a search for lower electronic states (108 atoms): 43 s on 16 vCPUs (AMD EPYC).", "RPBE single point on a slab, with a search for lower electronic states (108 atoms): 38 s on 16 vCPUs (AMD EPYC).", "rev-vdW-DF2 single point on a slab, with a search for lower electronic states (122 atoms): 736 s on 32 vCPUs (Intel Xeon).", "rev-vdW-DF2 force constants of an adsorbate by finite differences in the DFT code, 3 runs (122 atoms): 1,148 to 1,446 s each on 16 vCPUs (AMD EPYC).", "r²SCAN+rVV10 single point on a slab, with a search for lower electronic states (122 atoms): 418 s on 32 vCPUs (AMD EPYC).", "optB88-vdW single point on a slab, with a search for lower electronic states (122 atoms): 392 s on 32 vCPUs (AMD EPYC).", "RPBE single point on a slab, with a search for lower electronic states (122 atoms): 225 s on 32 vCPUs (AMD EPYC)."]}